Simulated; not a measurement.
{"material": "amorphous SiO₂/largely crystalline HfO₂ with an oxide layer of 75% Ba and 25% V", "family": "dipole layers between amorphous silica and largely crystalline hafnia", "design": {"dopant": "V", "codopant": "Ba", "share": 75}, "added_cations_1e14_per_cm2": {"Ba": 5.44, "V": 1.81}, "method": "Learned potentials made this structure. NEP89 quenched the two films, and PET-MAD relaxed them, and then, with every mass set to 25 u, melted the middle of the stack at 5000 K, held it at 3200 K for 4.5 ps, cooled it to 1400 K in 9 ps and then to 100 K, and relaxed it. r²SCAN at 500 eV (PAW, Γ point, dipole correction) then relaxed it for up to 12 steps, towards 0.12 eV/Å. Atoms tagged 0 stayed where the potentials put them, and those tagged 2 moved as one body. The undoped stacks' and crystalline oxides' values were calculated beforehand in the DFT code, with the same PAW files. A threshold shift is the vacuum step of a blank, which is the same stack with a layer of HfO₂, less this stack's.", "check_against_measurements": "This method missed its check: for six elements, differences between mean shifts were 0.32 V off, where 0.25 was allowed and predicting no change gives 0.44. That supports a large change's direction, and not its size. The other quantities are unchecked. No measured shift was compared for Ba. No measured shift was compared for V.", "limits": "There is no silicon channel, gate metal or fixed charge, and the layer was put at the interface by hand. The potentials have no explicit long-range electrostatics. PET-MAD's energies favour large dipoles more than r²SCAN's do, so it probably exaggerates differences between layers. The slab's free faces can set its gap. The melt's height is fixed by an assumed volume for each oxide, which the added thickness mostly repeats.", "note": "This is one small glass. Its step scatters from glass to glass by 0.6 to 1.2 V, depending on the layer, so only the mean of many is a prediction. A state's shares are as the DFT code divides it among the atoms, and another division would give other shares.", "zero_of_the_shifts": "The blank only adds HfO₂ to HfO₂, which should shift nothing, yet its vacuum step lies 0.26 ± 0.05 V from that of the stack with no layer, for an unknown cause. So the zero of these shifts is unsure by about that much, and those from the blank were mostly more negative than the measured ones.", "threshold_shift_of_all_cells_V": {"mean": -1.229, "standard_error": 0.091, "cells": 128, "mean_from_the_stack_with_no_layer": -0.965}, "r2SCAN": {"vacuum_step_hafnia_less_silica_eV": 1.251, "slab_gap_eV": 2.718, "highest_filled_state_shares": {"O": 0.95, "Si": 0.0, "Hf": 0.05, "V": 0.0, "Ba": 0.0}, "lowest_empty_state_shares": {"O": 0.29, "Si": 0.0, "Hf": 0.03, "V": 0.67, "Ba": 0.01}, "threshold_shift_V": -2.639, "largest_force_left_eV_per_angstrom": 0.085, "dopants": {"Ba": {"effective_coordination_number": 6.66, "oxygen_bond_angstrom": 2.766, "share_of_its_oxygens_on_Si": 0.32, "share_of_its_oxygens_on_Hf": 0.68}, "V": {"effective_coordination_number": 3.95, "oxygen_bond_angstrom": 1.707, "share_of_its_oxygens_on_Si": 0.0, "share_of_its_oxygens_on_Hf": 0.75}}, "Si_O_Si_bridges": 44, "oxygens_on_one_Si": 7, "O_O_bonds": 0}, "structure_from_the_learned_potentials": {"cell_angstrom": [10.5, 10.5, 30.0], "elements": "O O O Si O O Si Si O O O O O O Si O O Si Si O O O Si O O Si Si Si Si O O O Si Si O O O O O O O O O Si O Si O O O O O O Si Si Si O Si O Si O Si O O Si O Si Si O O O O O O O Hf O O O Hf O O O Hf O O O O Hf Hf Hf O Hf Hf Hf O Hf Hf O Hf O Hf Hf O O O Hf Hf O O O O O Hf O O O Hf O O O Hf Hf O Hf O Hf Hf O O O O O O O O O Hf O O O O O O O V Ba Ba Ba O O O V O O Ba O O O Ba O O O Ba", "tags": "0010101110110011100001100000111101010111100011001100110001111111000011002121222112111212221121211121112122122111121222122221211111122211222212121111111111111111111", "positions_angstrom": [[1.993, 1.491, 9.013], [4.124, 2.274, 7.616], [1.577, 2.077, 13.189], [9.264, 4.665, 6.092], [8.624, 8.836, 10.372], [5.684, 2.677, 5.585], [4.717, 9.934, 9.658], [4.149, 4.158, 12.882], [8.257, 0.922, 10.489], [8.797, 4.752, 7.647], [6.26, 7.567, 11.43], [0.71, 5.604, 9.599], [2.145, 7.383, 8.077], [10.11, 0.345, 8.769], [5.014, 4.669, 10.054], [10.075, 8.454, 12.739], [3.772, 3.679, 9.643], [0.971, 0.713, 8.006], [4.201, 2.12, 6.011], [4.209, 0.537, 5.648], [8.827, 8.846, 6.102], [3.931, 0.488, 13.198], [8.685, 10.371, 9.352], [0.707, 1.694, 6.723], [6.186, 9.282, 6.081], [2.077, 8.446, 6.844], [9.853, 7.606, 6.412], [4.667, 9.713, 6.469], [4.546, 1.344, 11.959], [2.554, 4.622, 13.161], [9.356, 6.326, 11.194], [6.447, 4.374, 9.294], [0.854, 7.152, 9.041], [10.086, 4.942, 10.6], [7.365, 2.613, 7.716], [4.08, 9.954, 16.244], [4.688, 10.034, 8.058], [4.001, 8.639, 10.268], [0.29, 3.954, 14.468], [0.657, 8.125, 10.315], [6.156, 1.603, 12.042], [10.065, 7.369, 8.038], [2.804, 2.816, 5.438], [7.881, 3.848, 8.633], [6.278, 9.77, 10.081], [7.654, 0.96, 12.041], [1.689, 9.894, 7.448], [1.978, 3.761, 7.715], [0.291, 4.119, 11.816], [3.828, 2.739, 12.156], [3.549, 8.567, 6.168], [7.71, 10.076, 8.105], [2.553, 1.033, 14.07], [1.18, 3.656, 13.154], [2.926, 2.761, 8.583], [8.186, 3.61, 5.419], [1.425, 3.113, 6.329], [5.203, 4.682, 11.688], [7.075, 8.897, 11.151], [7.37, 9.837, 12.44], [4.588, 7.333, 11.082], [8.587, 1.684, 13.054], [4.22, 0.742, 10.476], [9.877, 7.89, 11.311], [9.304, 6.249, 5.675], [7.235, 2.443, 6.093], [7.643, 9.903, 6.494], [7.726, 0.898, 5.803], [8.946, 3.93, 9.94], [4.558, 6.219, 9.872], [0.268, 4.088, 5.759], [0.856, 7.983, 5.86], [8.292, 4.822, 24.528], [9.49, 8.354, 21.023], [1.748, 3.069, 24.152], [9.331, 1.237, 20.757], [8.29, 1.323, 24.524], [0.276, 10.07, 22.767], [9.663, 8.319, 23.054], [4.217, 1.504, 20.898], [8.263, 2.359, 15.895], [0.274, 3.071, 22.765], [4.613, 10.091, 20.148], [3.21, 0.049, 18.698], [9.376, 3.303, 18.433], [2.999, 10.077, 22.569], [4.254, 6.43, 18.59], [1.749, 10.07, 24.155], [1.749, 6.569, 24.148], [6.999, 6.57, 24.156], [3.897, 7.213, 12.491], [10.264, 1.454, 18.844], [4.415, 8.322, 23.051], [3.258, 6.526, 20.348], [3.043, 8.322, 24.521], [8.365, 9.986, 20.34], [8.552, 6.612, 20.468], [7.655, 8.223, 19.383], [6.995, 3.069, 24.153], [10.12, 9.899, 18.938], [0.242, 4.583, 19.286], [10.125, 3.486, 16.386], [0.6, 1.321, 24.581], [0.947, 4.606, 17.341], [3.043, 4.819, 24.519], [9.662, 1.32, 23.053], [0.254, 8.188, 18.213], [5.852, 8.324, 24.581], [5.525, 3.069, 22.763], [5.745, 1.775, 17.134], [6.497, 0.162, 20.281], [1.932, 5.01, 20.225], [3.808, 1.209, 17.152], [3.001, 6.572, 22.565], [7.302, 10.309, 15.909], [5.527, 6.572, 22.766], [4.41, 1.319, 23.053], [0.602, 4.823, 24.578], [1.436, 8.716, 16.76], [8.25, 10.07, 22.57], [6.998, 10.07, 24.153], [9.661, 4.82, 23.054], [8.293, 8.32, 24.526], [6.147, 7.179, 18.554], [0.602, 8.317, 24.579], [3.079, 3.135, 20.315], [3.335, 8.484, 17.447], [8.72, 5.059, 16.027], [1.15, 2.613, 19.738], [2.033, 7.736, 19.145], [3.706, 7.254, 15.952], [8.249, 6.57, 22.57], [0.277, 6.57, 22.759], [5.85, 4.82, 24.578], [7.913, 6.985, 14.337], [9.476, 4.83, 20.911], [4.414, 4.82, 23.049], [5.849, 1.32, 24.579], [2.996, 3.066, 22.566], [3.041, 1.322, 24.529], [4.316, 4.738, 20.901], [8.247, 3.074, 22.569], [3.646, 2.912, 18.42], [5.529, 10.071, 22.76], [7.353, 1.205, 16.816], [7.034, 3.015, 20.237], [9.763, 10.402, 14.754], [5.549, 8.577, 14.619], [5.15, 8.925, 18.511], [9.453, 7.837, 16.506], [6.715, 6.934, 16.684], [8.295, 6.713, 15.923], [0.28, 1.651, 16.88], [4.991, 4.234, 14.218], [7.572, 4.066, 13.731], [1.72, 10.207, 14.264], [9.922, 6.448, 18.931], [3.01, 1.886, 15.397], [3.548, 4.727, 16.462], [6.943, 5.717, 19.698], [4.327, 8.24, 20.942], [8.16, 0.928, 18.322], [1.88, 7.696, 14.071]]}, "structure_after_r2SCAN": {"cell_angstrom": [10.5, 10.5, 30.0], "elements": "O O O Si O O Si Si O O O O O O Si O O Si Si O O O Si O O Si Si Si Si O O O Si Si O O O O O O O O O Si O Si O O O O O O Si Si Si O Si O Si O Si O O Si O Si Si O O O O O O O Hf O O O Hf O O O Hf O O O O Hf Hf Hf O Hf Hf Hf O Hf Hf O Hf O Hf Hf O O O Hf Hf O O O O O Hf O O O Hf O O O Hf Hf O Hf O Hf Hf O O O O O O O O O Hf O O O O O O O V Ba Ba Ba O O O V O O Ba O O O Ba O O O Ba", "tags": "0010101110110011100001100000111101010111100011001100110001111111000011002121222112111212221121211121112122122111121222122221211111122211222212121111111111111111111", "positions_angstrom": [[1.993, 1.491, 9.013], [4.124, 2.274, 7.616], [1.57, 1.961, 12.904], [9.264, 4.665, 6.092], [8.595, 8.777, 10.312], [5.684, 2.677, 5.585], [4.711, 9.913, 9.65], [4.117, 4.128, 12.826], [8.246, 0.863, 10.488], [8.797, 4.752, 7.647], [6.201, 7.513, 11.365], [0.723, 5.588, 9.536], [2.145, 7.383, 8.077], [10.11, 0.345, 8.769], [5.007, 4.673, 10.017], [9.923, 8.364, 12.695], [3.766, 3.682, 9.622], [0.971, 0.713, 8.006], [4.201, 2.12, 6.011], [4.209, 0.537, 5.648], [8.827, 8.846, 6.102], [3.898, 0.395, 13.057], [8.69, 10.34, 9.354], [0.707, 1.694, 6.723], [6.186, 9.282, 6.081], [2.077, 8.446, 6.844], [9.853, 7.606, 6.412], [4.667, 9.713, 6.469], [4.566, 1.308, 11.91], [2.51, 4.518, 13.094], [9.336, 6.268, 11.086], [6.452, 4.386, 9.27], [0.854, 7.152, 9.041], [10.1, 4.904, 10.523], [7.365, 2.613, 7.716], [3.83, 9.776, 15.999], [4.688, 10.034, 8.058], [3.96, 8.629, 10.234], [0.209, 3.764, 14.288], [0.636, 8.107, 10.316], [6.178, 1.539, 12.035], [10.065, 7.369, 8.038], [2.804, 2.816, 5.438], [7.881, 3.848, 8.633], [6.264, 9.712, 10.046], [7.664, 0.858, 12.052], [1.689, 9.894, 7.448], [1.978, 3.761, 7.715], [0.328, 4.058, 11.677], [3.875, 2.71, 12.085], [3.549, 8.567, 6.168], [7.71, 10.076, 8.105], [2.455, 0.89, 13.844], [1.155, 3.521, 13.016], [2.926, 2.761, 8.583], [8.186, 3.61, 5.419], [1.425, 3.113, 6.329], [5.178, 4.689, 11.64], [7.043, 8.828, 11.112], [7.338, 9.746, 12.402], [4.537, 7.291, 11.002], [8.632, 1.561, 13.034], [4.256, 0.76, 10.4], [9.818, 7.833, 11.257], [9.304, 6.249, 5.675], [7.235, 2.443, 6.093], [7.643, 9.903, 6.494], [7.726, 0.898, 5.803], [8.952, 3.877, 9.899], [4.551, 6.208, 9.762], [0.268, 4.088, 5.759], [0.856, 7.983, 5.86], [8.073, 4.615, 24.238], [9.299, 8.137, 20.717], [1.529, 2.862, 23.862], [9.118, 1.039, 20.474], [8.071, 1.116, 24.234], [0.057, 9.864, 22.477], [9.444, 8.113, 22.763], [4.013, 1.308, 20.608], [8.047, 2.237, 15.709], [0.055, 2.865, 22.475], [4.417, 9.898, 19.897], [2.972, -0.163, 18.454], [9.193, 3.088, 18.177], [2.78, 9.87, 22.279], [4.029, 6.28, 18.314], [1.53, 9.863, 23.864], [1.53, 6.362, 23.858], [6.78, 6.363, 23.866], [3.799, 7.089, 12.368], [10.082, 1.26, 18.62], [4.196, 8.115, 22.76], [3.051, 6.323, 20.094], [2.824, 8.115, 24.23], [8.158, 9.778, 20.075], [8.323, 6.407, 20.186], [7.451, 8.037, 19.098], [6.776, 2.862, 23.863], [9.917, 9.714, 18.663], [0.035, 4.386, 19.05], [9.954, 3.286, 16.175], [0.381, 1.114, 24.29], [0.754, 4.433, 17.11], [2.824, 4.612, 24.228], [9.443, 1.113, 22.763], [0.044, 7.979, 18.012], [5.632, 8.117, 24.29], [5.306, 2.862, 22.472], [5.531, 1.553, 16.921], [6.298, -0.032, 19.991], [1.72, 4.817, 19.975], [3.585, 1.02, 16.937], [2.782, 6.365, 22.274], [7.119, 10.164, 15.6], [5.308, 6.365, 22.476], [4.191, 1.112, 22.763], [0.383, 4.616, 24.288], [1.202, 8.504, 16.514], [8.031, 9.864, 22.279], [6.779, 9.863, 23.862], [9.442, 4.614, 22.763], [8.074, 8.113, 24.236], [5.934, 7.011, 18.29], [0.383, 8.111, 24.289], [2.87, 2.942, 20.067], [3.117, 8.304, 17.229], [8.582, 4.898, 15.8], [0.953, 2.415, 19.497], [1.808, 7.545, 18.91], [3.512, 7.095, 15.718], [8.03, 6.363, 22.28], [0.058, 6.363, 22.468], [5.631, 4.613, 24.287], [7.764, 6.774, 14.076], [9.238, 4.627, 20.622], [4.195, 4.613, 22.758], [5.63, 1.113, 24.289], [2.777, 2.859, 22.275], [2.822, 1.115, 24.238], [4.115, 4.541, 20.604], [8.028, 2.867, 22.278], [3.427, 2.724, 18.161], [5.31, 9.864, 22.47], [7.142, 1.029, 16.558], [6.807, 2.818, 19.969], [9.72, 10.164, 14.793], [5.377, 8.419, 14.459], [4.948, 8.762, 18.232], [9.249, 7.678, 16.255], [6.53, 6.748, 16.422], [8.115, 6.538, 15.674], [0.147, 1.462, 16.648], [4.955, 4.18, 14.158], [7.49, 3.942, 13.559], [1.615, 10.065, 13.971], [9.696, 6.231, 18.649], [2.849, 1.756, 15.176], [3.349, 4.562, 16.285], [6.705, 5.534, 19.411], [4.143, 8.025, 20.648], [7.971, 0.712, 18.028], [1.711, 7.512, 13.958]]}, "run_times": ["melt and quench of 2 cells with the learned potential PET-MAD, 64 runs (163 atoms): 2,195 to 5,053 s each on 4 vCPUs (AMD EPYC, Intel Xeon).", "r²SCAN relaxation, 128 runs (163 atoms): 127 to 901 s each on 16 vCPUs (AMD EPYC, Intel Xeon).", "HSE06 single point, 4 runs (163 atoms): 440 to 866 s each on 16 vCPUs (AMD EPYC, Intel Xeon)."]}